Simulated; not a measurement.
{"formula": "LiFePtO4", "space_group": "Imma", "property": "electric field gradients and quadrupole couplings", "method": {"name": "r²SCAN+U (U = 2.5 eV on Fe)", "program": "dft", "known_error": "In our tests on 74 crystals, none a known magnet or with a U, 83 quadrupole couplings lay typically 10% from the measured ones, but small ones can be far off, and in four salts with nearly degenerate d orbitals Fe's Mössbauer splittings were mostly 1.6 to 3 times too large."}, "notes": ["The gradients are for atoms at rest. Vzz is the tensor's principal value of largest size. A coupling is the size of eQVzz/h, for the isotope's tabulated quadrupole moment Q (Stone, IAEA, INDC(NDS)-0833, 2021). A site's number counts its element's sites in the structure's order.", "Spin–orbit coupling is left out, which can move the gradients at and beside Pt. In our tests it moved some heavy elements' by next to nothing, and Bi's in Bi₂Se₃ by over half.", "The gradients are those of the magnetic state, whose order, uneven filling of the orbitals or slight distortion can give a site a gradient or an asymmetry that the structure's symmetry forbids. Where it makes a site's atoms differ, the largest is given. An NQR line leaves out the hyperfine field of that order, which would split it.", "The remaining notes are on the crystal's structure and ground state.", "In our tests on oxides, the gap in r²SCAN with a U missed measured ones by 0.5 eV on average, and was about as often too wide as too narrow.", "r²SCAN+U can choose the wrong magnetic order, or give one to a crystal that really has none."], "values": {"sites": {"Li": {"Vzz_1e21_V_per_m2": -0.067, "asymmetry": 0.31, "Vzz_axis": "along b", "isotope": "7Li", "quadrupole_coupling_size_MHz": 0.065, "highest_NQR_line_MHz": 0.033}, "Fe": {"Vzz_1e21_V_per_m2": 4.67, "asymmetry": 0.43}, "Pt": {"Vzz_1e21_V_per_m2": null}, "O1": {"Vzz_1e21_V_per_m2": 9.69, "asymmetry": 0.12, "isotope": "17O", "quadrupole_coupling_size_MHz": 6.0, "highest_NQR_line_MHz": 1.8}, "O2": {"Vzz_1e21_V_per_m2": -10.2, "asymmetry": 0.54, "isotope": "17O", "quadrupole_coupling_size_MHz": 6.29, "highest_NQR_line_MHz": 1.8}}}, "structure": {"cell": {"a": 5.934, "b": 6.121, "c": 8.507}, "sites": [["Li", "4e", 0, 0.25, 0.6399], ["Fe", "4c", 0.25, 0.25, 0.25], ["Pt", "4a", 0, 0, 0], ["O", "8h", 0, 0.0257, 0.2381], ["O", "8i", 0.2242, 0.25, 0.0083]], "relaxed_in": "r²SCAN+U (U = 2.5 eV on Fe)", "starting_structure": "a calculated one, made by putting other elements into a structure from the Materials Project or the Crystallography Open Database and relaxing it with the learned potential PET-OMat"}, "ground_state": {"method": "r²SCAN+U", "program": "dft", "energy_above_hull_meV_per_atom": 0, "magnetic_order": "antiferromagnetic"}, "notes_on_the_results": {"notes": ["In 10²¹ V/m², Vzz comes out as −10.7 (asymmetry 0.54) at Pt. That isn't given as a value, since it's what is left of large parts that cancel, on which our codes have disagreed."]}, "run_times": {"this_property": ["r²SCAN+U single point with electric field gradients (28 atoms, 144 k-points, spin-polarised): 53 s on 16 vCPUs (Intel Xeon)."]}}